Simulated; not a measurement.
{"formula": "NaCePdSe3", "space_group": "P2_1/m", "property": "electric field gradients and quadrupole couplings", "method": {"name": "r²SCAN+rVV10", "program": "dft", "known_error": "In our tests on 74 crystals, 83 quadrupole couplings of various elements lay typically 10% from the measured ones, and within 25% four times in five, though small ones can be far off."}, "notes": ["The gradients are for atoms at rest. Vzz is the tensor's principal value of largest size. A coupling is the size of eQVzz/h, for the isotope's tabulated quadrupole moment Q (Stone, IAEA, INDC(NDS)-0833, 2021). A site's number counts its element's sites in the structure's order.", "Spin–orbit coupling is left out, which can move the gradients at and beside Ce. In our tests it moved some heavy elements' by next to nothing, and Bi's in Bi₂Se₃ by over half.", "The remaining notes are on the crystal's structure and ground state.", "r²SCAN leaves the 4f electron of trivalent Ce at the Fermi level, which can make an insulator a metal. A partly filled 4f shell has several states in r²SCAN, and a calculation can end in one that is up to 0.1 eV per atom above the lowest."], "caution": "Some of these results are doubtful; see the notes after them.", "values": {"sites": {"Na": {"Vzz_1e21_V_per_m2": 0.34, "asymmetry": 0.24, "Vzz_axis": "towards a neighbouring Se", "isotope": "23Na", "quadrupole_coupling_size_MHz": 0.845, "highest_NQR_line_MHz": 0.426}, "Ce": {"Vzz_1e21_V_per_m2": null}, "Pd": {"Vzz_1e21_V_per_m2": null}, "Se1": {"Vzz_1e21_V_per_m2": 12.0, "asymmetry": 0.01}, "Se2": {"Vzz_1e21_V_per_m2": 0.69, "asymmetry": 0.45}, "Se3": {"Vzz_1e21_V_per_m2": -25.3, "asymmetry": 0.02}}}, "structure": {"cell": {"a": 8.134, "b": 4.189, "c": 9.098, "beta": 102.3}, "sites": [["Na", "2e", 0.1878, 0.25, 0.2246], ["Ce", "2e", 0.686, 0.25, 0.1669], ["Pd", "2e", 0.0976, 0.25, 0.5675], ["Se", "2e", 0.0912, 0.25, 0.861], ["Se", "2e", 0.5637, 0.25, 0.8388], ["Se", "2e", 0.7688, 0.25, 0.4873]], "relaxed_in": "r²SCAN+rVV10", "starting_structure": "a calculated one from the Alexandria database"}, "ground_state": {"method": "r²SCAN+rVV10", "program": "dft", "energy_above_hull_meV_per_atom": 130, "magnetic_order": "none"}, "notes_on_the_results": {"notes": ["In 10²¹ V/m², Vzz comes out as +6.04 (asymmetry 0.34) at Ce. That isn't given as a value, since the f shell may be partly filled, and this calculation can't be relied on for which of its orbitals are filled.", "In 10²¹ V/m², Vzz comes out as +9.78 (asymmetry 0.99) at Pd. That isn't given as a value, since it's what is left of large parts that cancel, on which our codes have disagreed.", "At Se1, Se2 and Se3, a coarser mesh of k-points may change the gradient by up to a quarter, or by 0.04 × 10²¹ V/m² where it is small.", "Where the asymmetry is near 1, Vzz's sign and axis say little."]}, "run_times": {"this_property": ["r²SCAN+rVV10 single point with electric field gradients, 2 runs (12 atoms): 57 s (288 k-points) and 3.2 min (616 k-points) on 16 vCPUs (Intel Xeon)."]}}